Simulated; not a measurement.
{"formula": "C8H12Cd2O11", "space_group": "P-1", "property": "orbital make-up of the electronic states", "method": {"name": "r²SCAN+rVV10, with Löwdin's projections of the states", "program": "our DFT code", "known_error": "In our tests on 61 crystals, our DFT code and VASP agreed within 0.05 eV on a centre and 1 point on a share nine times in ten, but another choice of orbitals often changes a share by 10 to 60% of itself, and typically moves a centre by 0.1 eV, or by 0.3 for an early metal's d and 0.7 for a metal's p."}, "notes": ["Our DFT code projects the states on free atoms' orbitals, made orthogonal by Löwdin's method, and our own script averages over energy, so counts and shares are approximate.", "A shell's centre is the mean energy of the middle 80% of its filled states, over all its element's atoms, and its marks are the means around their 10% and 90% points. Its count includes its share of the bonds, so a formally empty shell has one too.", "What a shell has below the lowest energy that is counted, as in the 2s bands of N, O and F, is left out, so its count can be short.", "In our tests against measurement (in arXiv:1505.05245 and arXiv:2007.11150), r²SCAN put the d states of Zn and Cd 1.6 to 3.2 eV too high.", "Energies are from the valence-band top, and states are counted down to −12 eV, or −17 for Cd 4d. A shell may have gaps between its marks, so its centre is a mean and needn't be a level. Weight in a distant band can pull a mark far out, and the centre too.", "The shares of the highest filled and the lowest empty state are means over any states that are degenerate with them. Those within 0.3 eV can differ, since a flatter band nearby can outweigh that state.", "The rest of the states lies in shells that aren't named, such as most elements' outer s, or in no orbital, as between the atoms. Most metals' empty p shells aren't projected on, so their neighbours' counts and shares take in part of that weight.", "The remaining notes are on the crystal's structure and ground state.", "The gap in r²SCAN+rVV10 is typically 20 to 30% too narrow, by our tests."], "values": {"filled_shells": {"Cd 4d": {"electrons_per_atom": 10.0, "centre_eV": -5.94, "lower_mark_eV": -7.1, "upper_mark_eV": -4.1}, "H 1s": {"electrons_per_atom": 0.5, "centre_eV": -5.64, "lower_mark_eV": -9.1, "upper_mark_eV": -2.4}, "C 2p": {"electrons_per_atom": 2.4, "centre_eV": -5.02, "lower_mark_eV": -9.1, "upper_mark_eV": -1.8}, "O 2p": {"electrons_per_atom": 4.9, "centre_eV": -3.3, "lower_mark_eV": -7.5, "upper_mark_eV": -0.5}}, "shares_within_0.3_eV_of_the_valence_band_top_percent": {"O 2p": 81, "C 2p": 11, "Cd 4d": 3, "H 1s": 1, "the rest": 3}, "shares_within_0.3_eV_of_the_conduction_band_bottom_percent": {"C 2p": 43, "O 2p": 29, "H 1s": 6, "the rest": 22}, "shares_of_the_highest_filled_state_percent": {"O 2p": 76, "C 2p": 15, "Cd 4d": 4, "H 1s": 1, "the rest": 3}, "shares_of_the_lowest_empty_state_percent": {"C 2p": 42, "O 2p": 28, "H 1s": 6, "the rest": 23}}, "structure": {"cell": {"a": 7.433, "b": 7.862, "c": 11.613, "alpha": 72.68, "beta": 86.64, "gamma": 66.64}, "sites": [["Cd", "2i", 0.0111, 0.3211, 0.2672], ["Cd", "2i", 0.39, 0.8555, 0.7409], ["H", "2i", 0.0209, 0.1361, 0.6412], ["H", "2i", 0.0821, 0.1252, 0.9033], ["H", "2i", 0.1268, 0.2803, 0.6142], ["H", "2i", 0.2217, 0.3459, 0.9348], ["H", "2i", 0.234, 0.8522, 0.1663], ["H", "2i", 0.3401, 0.8088, 0.0312], ["H", "2i", 0.3661, 0.4394, 0.8662], ["H", "2i", 0.3474, 0.5734, 0.395], ["H", "2i", 0.3935, 0.0654, 0.1037], ["H", "2i", 0.4113, 0.13, 0.8619], ["H", "2i", 0.4308, 0.2576, 0.6536], ["H", "2i", 0.431, 0.2335, 0.5086], ["C", "2i", 0.0102, 0.8053, 0.9329], ["C", "2i", 0.0252, 0.8911, 0.0308], ["C", "2i", 0.2308, 0.7889, 0.0944], ["C", "2i", 0.2575, 0.634, 0.5602], ["C", "2i", 0.2806, 0.5756, 0.1567], ["C", "2i", 0.3127, 0.959, 0.3777], ["C", "2i", 0.4117, 0.5957, 0.4689], ["C", "2i", 0.4776, 0.7627, 0.4226], ["O", "2i", 0.1338, 0.2398, 0.0747], ["O", "2i", 0.1281, 0.566, 0.5691], ["O", "2i", 0.146, 0.5341, 0.2099], ["O", "2i", 0.1398, 0.7855, 0.8573], ["O", "2i", 0.1426, 0.9749, 0.3557], ["O", "2i", 0.1404, 0.1498, 0.6592], ["O", "2i", 0.2762, 0.3794, 0.8562], ["O", "2i", 0.2663, 0.7296, 0.6286], ["O", "2i", 0.3492, 0.1102, 0.3584], ["O", "2i", 0.4553, 0.4575, 0.1526], ["O", "2i", 0.4671, 0.99, 0.8709]], "relaxed_in": "r²SCAN+rVV10", "starting_structure": "a measured one from the Crystallography Open Database"}, "ground_state": {"method": "r²SCAN+rVV10", "program": "our DFT code", "energy_above_hull_meV_per_atom": 87, "magnetic_order": "none"}, "run_times": {"this_property": ["Our DFT code, r²SCAN+rVV10 single point with density of states (66 atoms, 48 k-points, 320-point k-mesh for the density of states): 3.0 min on 16 vCPUs (AMD EPYC)."]}}